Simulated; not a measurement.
{"material": "amorphous Ni₆₉Si₁₉Mg₁₂", "family": "amorphous metals", "design": {"base": "Ni", "second": "Mg", "second_percent": 12, "third": "Si", "third_percent": 19, "fourth": null, "fourth_percent": 0}, "nominal_atomic_percent": {"Mg": 12.0, "Ni": 69.0, "Si": 19.0}, "method": "The learned potential PET-MAD-S 1.6 cooled 6 melts of about 100 atoms (starting temperature 1800 to 1900 K) at 20 to 21 K/ps, with its pressure corrected to DFT's, to 45% of their starting temperature, and then to 300 K in a few ps. r²SCAN then relaxed each glass's atoms and volume at 0 K. So fast a quench leaves more disorder than a real glass has, and the composition may really crystallise or unmix. VASP then calculated the cells in r²SCAN at one k-point, without spin. A cell counts as relaxed if no force is over 0.15 eV/Å. A learned potential proposes how the ions follow a strain, and directions in which it slides are pinned. That can leave one cell's modulus a fifth too high. The moduli are Voigt's averages, an upper bound. Neighbours are counted within the mean of their solid-angle shells, and their means are over the atoms. The mean bond length averages each kind of bond's median. In the list of neighbours alone, the pairs of Mg with any metal are instead counted up to the first minimum in each pair's radial distribution function, pooled over our metallic glasses: 4.00 Å for Mg–Mg and 3.50 Å for Mg–Ni. Those minima are broad, and cutoffs that were 0.1 Å shorter would lower the count around Mg by 2%. The longest of those pairs needn't touch. The solid-angle shells leave out a large atom's furthest neighbours, so the mean coordination number is under this list's average of 12.4, and the mean bond length is shorter than it would be over this list's pairs. Counts up to those minima weren't in the check against measurements. The formation energy is from the elements' crystals and molecules, whose runs had their own cutoff and k-meshes, with no correction.", "check_against_measurements": {"summary": "Against measurements on amorphous metals, this method's mean error, and its root-mean-square error in a change, were: density 3% high and 9% (31 cases); Young's modulus 9% low and 17% (58 cases, and 2 with no value). Over amorphous materials of all sorts, they were 1% high and 2% for 50 bond lengths, and 1% high and 13% for 53 coordination numbers. No formation energy or thermal conductivity was compared. Magnetisations were compared almost only for alloys rich in Fe, Co and Ni. The spins start parallel, so a dilute alloy can keep a moment here and really be no ferromagnet, as Co₄₅Y₅₅ did, with 0.12 T.", "properties": {"density": {"bar": "missed, with an error in a change of 9%, against a bar of 5.5% and 80% for predicting no change", "least_change_taken_as_resolved": "10%"}, "Young's modulus": {"bar": "missed, with an error in a change of 17% (20% among films), against a bar of 11% and 81% for predicting no change", "least_change_taken_as_resolved": "22%"}}}, "caution": "Some of these results are doubtful; see the notes after them.", "density_g_per_cm3": {"mean": 6.971, "standard_error": 0.012, "cells": 6}, "youngs_modulus_gpa": null, "mean_coordination": {"mean": 12.07, "standard_error": 0.037, "cells": 6}, "mean_bond_length_angstrom": {"mean": 2.531, "standard_error": 0.002, "cells": 6}, "formation_energy_ev_per_atom": {"mean": -0.267, "standard_error": 0.004, "cells": 6}, "reuss_lower_bound_on_youngs_modulus_gpa": null, "neighbours": {"Mg": {"Mg": {"number": 1.917, "median_distance_angstrom": 3.147}, "Ni": {"number": 11.444, "median_distance_angstrom": 2.695}, "Si": {"number": 2.042, "median_distance_angstrom": 2.869}}, "Ni": {"Mg": {"number": 1.99, "median_distance_angstrom": 2.695}, "Ni": {"number": 7.802, "median_distance_angstrom": 2.536}, "Si": {"number": 2.529, "median_distance_angstrom": 2.347}}, "Si": {"Mg": {"number": 1.289, "median_distance_angstrom": 2.869}, "Ni": {"number": 9.184, "median_distance_angstrom": 2.347}, "Si": {"number": 0.263, "median_distance_angstrom": 2.861}}}, "notes_on_the_results": {"why_null": "Values of youngs_modulus_gpa and reuss_lower_bound_on_youngs_modulus_gpa that aren't known to be sound are left out.", "remarks": ["Cell 4 gave no elastic constants. They came out unstable, which this method's noise can cause.", "For Si–Si, over half of the pairs counted lie more than 0.4 Å beyond the sum of their covalent radii, so the figures may take in near contacts as well as bonds."]}, "run_times": ["melt and quench on the learned potential PET-MAD-S 1.6 (with VASP's single points, to correct its pressure), 6 runs (100 atoms): 6,671 to 6,944 s each on 4 vCPUs (AMD EPYC).", "r²SCAN relaxation in VASP, 6 runs (100 atoms): 441 to 1,967 s each on 16 vCPUs (AMD EPYC, Intel Xeon).", "r²SCAN elastic constants in VASP, 5 runs (100 atoms): 808 to 1,312 s each on 16 vCPUs (AMD EPYC).", "r²SCAN elastic constants in VASP, with no result: 1,042 s on 16 vCPUs (AMD EPYC)."]}